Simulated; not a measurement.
{"title": "On bare amorphous HfO₂, NbCl₅ converts the oxide: one Hf atom leaves with Cl ligands, and the rest of the reagent stays", "sort": "conversion", "process": "A model of a step in thermal atomic layer etching. Materials and reagents are varied systematically, so this pair needn't be a known or workable etch.", "surface": "bare amorphous HfO₂. The reacting atom is one of the top Hf atoms, chosen for its low coordination. It starts with 5 O as neighbours.", "notation": "Each energy is that of its equation's right side less the left, so it's negative where energy is released. What isn't in square brackets is a gas.", "series": [{"series": "On oxides, NbCl₅ converts the oxide: a metal atom leaves with Cl ligands, and the rest of the reagent stays", "what_changes": "the surface", "here": "bare amorphous HfO₂"}, {"series": "On bare amorphous HfO₂, a reagent converts the oxide: one Hf atom leaves with Cl ligands, and the rest of the reagent stays", "what_changes": "the reagent", "here": "NbCl₅"}], "method": {"slab": "The slab was cut from a glass that the learned potential PET-MAD-S 1.6 quenched from the melt, and that r²SCAN+rVV10 relaxed to zero stress. Its lower part is held, and carries three split water molecules. That potential placed the water, and annealed the slab, and r²SCAN+rVV10 then chose among several forms. For this record DFT relaxed all but the 49 held atoms of the slab's 93 (Hf₂₈H₆O₅₉), in a periodic cell of 11.05 by 10.82 Å at 92° (1.19 nm²) that is 30 Å high.", "dft": "Plane-wave PAW DFT in our DFT code, with a cutoff of 570 eV (around which the plane waves fade out), the Γ point alone, Gaussian smearing of 0.02 eV and a dipole correction. Each gas is one molecule in a box, at the same cutoff. Structures were converged on r²SCAN+rVV10's own forces, to 0.03 eV/Å unless a doubt says otherwise, by our optimiser, in which a learned potential only chooses the next point. Each energy is then a single point with a search for lower electronic states, magnetic ones included. The values in HSE06-D3(BJ), rev-vdW-DF2, RPBE and ωB97M-V are such single points on r²SCAN+rVV10's structures, and not those methods' own minima or saddles. RPBE has no dispersion term, so can put a state that dispersion binds, as it does a large adsorbed molecule, far too high.", "search": "Each changed surface was searched with the potential PET-MAD-S 1.6, learned from r²SCAN without spin, with D3(BJ) added, in 432 relaxations from random starts, short hot dynamics, ligands placed anew and hops of anions. Only forms in which every ligand is whole and bonded to some metal atom or the new centre, and no other metal atom has moved by over 1.6 Å, were counted. Those counts include a deeper search, from new starts and with more moves of anions, for the surface with 1 Nb in place of its Hf atom, and 1 Cl adsorbed. Molecules' shapes and spins were searched with the learned potential OrbMol-v2. DFT relaxed the lowest one or few of each, and its own lowest is given. A lower form may exist."}, "known_errors": ["This sort of step hasn't been checked against measurements on surfaces.", "A search with twice the effort and another seed led DFT to a form of one of the changed surfaces over 0.1 eV lower in 11 of 46 repeated cases (by up to 1.33 eV). Those repeats were made without any deeper search. On halides, slabs with 1.5 to 2.1 times the atoms changed 12 cases' energies by 0.076 eV on average (2.1% of their mean size), and by at most 0.22. VASP, on the same structures and where it found the same total moments, changed 26 cases' energies by 0.035 eV on average (1.3% of their mean size), and by at most 0.18. A finer k-mesh changed 24 cases' energies by 0.007 eV on average (0.2% of their mean size), and by at most 0.08.", "With two or more ligands on the atom, one search alone can miss a far lower form. ", "Molecules and crystals passed our check of the changes between like cases, against measured or tabulated enthalpies, which include the vibrations that these energies lack. r²SCAN+rVV10's mean errors, with their shares of the enthalpies' mean size, were 0.17 eV (5%) for 19 sublimations of halides, 0.10 eV (9%) for 13 gaseous dimers and adducts, 0.31 eV (33%) for 9 gas reactions that each exchange two to four F for Cl (half of it from InF₃ alone) and 0.33 eV (35%) for 4 reactions that form gaseous acetylacetonates. In the first two groups its values mostly lie above the enthalpies. On r²SCAN+rVV10's structures the four shares were 4, 8, 50 and 52% in HSE06-D3(BJ); 11, 10, 39 and 46% in rev-vdW-DF2; 43, 42, 41 and 53% in RPBE; 4, 5, 35 and 24% in ωB97M-V.", "Energies are electronic ones, extrapolated to no smearing, with no zero-point, thermal or entropy terms and no spin–orbit coupling. They hold for this slab and coverage, and the slab's size wasn't varied for this case.", "These are differences between minima. No barrier was calculated, nor any decomposition of the ligands, and each gas is the one written molecule, though some would condense or form larger ones.", "A conversion counts from the free reagent and the bare surface, so it includes the binding of all that stays. The merely adsorbed reagent may lie far lower, so a negative value doesn't show that the oxide is etched."], "doubts": ["This is one patch of 1.2 nm² of one glass, whose sites differ from each other and from other patches'."], "values": [{"quantity": "energy of the conversion", "definition": "[the starting surface] + NbCl₅ → [the surface with 1 Nb in place of its Hf atom, and 1 Cl adsorbed] + HfCl₄", "eV": {"r²SCAN+rVV10": -1.27, "HSE06-D3(BJ)": -1.51, "rev-vdW-DF2": -1.13, "RPBE": -1.26, "ωB97M-V": -1.54}, "agreement": "The 4 methods with dispersion agree on the sign, and span 0.41 eV, or 32% of r²SCAN+rVV10's value. RPBE, without dispersion, has the same sign as r²SCAN+rVV10."}], "notes": ["In the converted surface, 1 of the surface's own O has changed site. That state's energy includes this, on which the methods can differ much."], "states": {"about": "All of these are r²SCAN+rVV10's, unless a key names another method. An atom's number is its place in the cell, and a bonded neighbour is any atom within about 1.3 times the sum of the covalent radii. A slab's gap and edges are those of the whole thin slab at its k-points, surface states and underside included, so they aren't the material's own. Where a molecule has no bound empty level, its LUMO is a state of its box. The dipole is the whole cell's, and is positive where its positive end is on top. Numbers differ from state to state. Positions are those of the reacting atom, its ligands and their bonded neighbours, or of the atoms around a vacancy, with the vacuum along +z.", "each": [{"state": "the starting surface", "formula": "Hf₂₈H₆O₅₉", "bonded_neighbours_Å": {"Hf84": "O68 2.01, O83 2.01, O54 2.02, O81 2.06, O78 2.22"}, "bonds_that_tie_it_to_the_surface_Å": {"Hf84": [2.01, 2.01, 2.02, 2.06, 2.22]}, "bader_charges_e": {"Hf84": 2.67}, "gap_eV": {"r²SCAN+rVV10": 4.29, "HSE06-D3(BJ)": 5.35}, "band_edges_from_the_vacuum_eV": {"r²SCAN+rVV10": {"highest_filled": -7.09, "lowest_empty": -2.8}, "HSE06-D3(BJ)": {"highest_filled": -7.79, "lowest_empty": -2.43}}, "dipole_e_Å": -0.37}, {"state": "NbCl₅", "formula": "NbCl₅", "bonded_neighbours_Å": {"Nb1": "Cl6 2.27, Cl4 2.27, Cl5 2.27, Cl2 2.32, Cl3 2.32"}, "bader_charges_e": {"Nb1": 2.41, "Cl6": -0.47}}, {"state": "the surface with 1 Nb in place of its Hf atom, and 1 Cl adsorbed", "formula": "Hf₂₇NbH₆O₅₉Cl", "other_starts_relaxed_by_dft_lie_higher_by_eV": [0.21, 0.21, 0.25], "bonded_neighbours_Å": {"Nb93": "O81 1.70, O83 1.94, O68 1.98, O78 2.13, O54 2.39, O51 2.58"}, "bonds_that_tie_it_to_the_surface_Å": {"Nb93": [1.94, 1.98, 2.13, 2.39, 2.58]}, "ligands'_bonds_to_metal_atoms_Å": ["Cl: Cl94–Hf55 2.62, Cl94–Hf74 2.67"], "bader_charges_e": {"Nb93": 2.71, "Cl94": -0.71}, "gap_eV": {"r²SCAN+rVV10": 3.62, "HSE06-D3(BJ)": 4.78}, "band_edges_from_the_vacuum_eV": {"r²SCAN+rVV10": {"highest_filled": -7.33, "lowest_empty": -3.71}, "HSE06-D3(BJ)": {"highest_filled": -8.05, "lowest_empty": -3.27}}, "dipole_e_Å": -0.7}, {"state": "HfCl₄", "formula": "HfCl₄", "bonded_neighbours_Å": {"Hf1": "Cl5 2.30, Cl4 2.30, Cl2 2.30, Cl3 2.30"}, "bader_charges_e": {"Hf1": 2.39, "Cl2": -0.6, "Cl3": -0.6, "Cl4": -0.6, "Cl5": -0.6}, "homo_lumo_gap_eV": {"r²SCAN+rVV10": 5.88, "HSE06-D3(BJ)": 6.82}}]}, "run_times": ["r²SCAN+rVV10 relaxation in our DFT code, with the learned potential PET-MAD choosing the steps, 5 runs (93 to 94 atoms): 36 to 94 s each on 16 vCPUs (AMD EPYC, Intel Xeon).", "r²SCAN+rVV10 single point in our DFT code, with a search for lower electronic states, 5 runs (93 to 94 atoms): 93 to 336 s each on 16 vCPUs (AMD EPYC, Intel Xeon).", "search for low forms with the learned potential PET-MAD and D3(BJ), 4 runs (94 to 96 atoms): 1,243 to 2,325 s each on 16 vCPUs (AMD EPYC, Intel Xeon).", "search for low forms with the learned potential PET-MAD and D3(BJ) (93 atoms): 1,671 s on 32 vCPUs (AMD EPYC).", "rev-vdW-DF2 single point in our DFT code, with a search for lower electronic states, 2 runs (93 to 94 atoms): 45 to 76 s each on 16 vCPUs (AMD EPYC).", "RPBE single point in our DFT code, with a search for lower electronic states, 2 runs (93 to 94 atoms): 38 to 60 s each on 16 vCPUs (AMD EPYC).", "HSE06-D3(BJ) single point in our DFT code, with a search for lower electronic states, 2 runs (93 to 94 atoms): 17 to 22 s each on one H200.", "ωB97M-V single point in our DFT code, with a search for lower electronic states, 2 runs (93 to 94 atoms): 49 to 51 s each on one H200.", "search for a molecule's low forms with the learned potential OrbMol-v2, 2 runs (5 to 6 atoms): 9 to 24 s each on 8 vCPUs (AMD EPYC, Intel Xeon).", "r²SCAN+rVV10 relaxation of a molecule in our DFT code, with the learned potential OrbMol-v2 choosing the steps, 2 runs (5 to 6 atoms): 17 to 29 s each on 16 vCPUs (AMD EPYC).", "r²SCAN+rVV10 single point of a molecule in our DFT code, with a search for lower electronic states, 2 runs (5 to 6 atoms): 41 to 67 s each on 8 vCPUs (AMD EPYC).", "rev-vdW-DF2 single point of a molecule in our DFT code, with a search for lower electronic states, 2 runs (5 to 6 atoms): 23 to 49 s each on 8 vCPUs (AMD EPYC).", "RPBE single point of a molecule in our DFT code, with a search for lower electronic states, 2 runs (5 to 6 atoms): 12 to 21 s each on 8 vCPUs (AMD EPYC).", "HSE06-D3(BJ) single point of a molecule in our DFT code, with a search for lower electronic states (6 atoms): 12 s on one H200.", "ωB97M-V single point of a molecule in our DFT code, with a search for lower electronic states, 2 runs (5 to 6 atoms): 16 to 22 s each on one H200.", "HSE06-D3(BJ) single point of a molecule in our DFT code, with a search for lower electronic states (5 atoms): 12 s on one H100."]}